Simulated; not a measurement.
{"formula": "Al3BN4", "space_group": "Cm", "property": "Bader charges", "method": {"name": "r²SCAN, with Bader's analysis of the density", "program": "our DFT code", "known_error": "In our tests on over 100 crystals, our DFT code's and VASP's mean charges of an element differed by 0.01 e in the median, and by about 0.3 e at most, in perchlorates, where our DFT code's match a calculation with all the electrons."}, "notes": ["Sites are numbered by element in the order of the structure's list, and are given only where an element's atoms differ by 0.05 e or more.", "A Bader charge is not an oxidation state: in a salt it's usually smaller, and in an alloy it also counts how the atoms share the space.", "Our own script averages the atoms' charges, and gives any maximum of the density on a bond between two like atoms of a non-metal or metalloid to those atoms.", "The remaining notes are on the crystal's structure and ground state.", "The gap in r²SCAN is typically 20 to 30% too narrow, by our tests."], "structure": {"cell": {"a": 10.835, "b": 2.993, "c": 5.17, "beta": 117.64}, "sites": [["Al", "2a", 0, 0, 0], ["Al", "2a", 0.2391, 0, 0.5791], ["Al", "2a", 0.4838, 0, 0.4781], ["B", "2a", 0.7332, 0, 0.0493], ["N", "2a", 0.0495, 0, 0.3857], ["N", "2a", 0.2869, 0, 0.2625], ["N", "2a", 0.5668, 0, 0.8904], ["N", "2a", 0.7998, 0, 0.8281]], "relaxed_in": "r²SCAN", "starting_structure": "an ordered model of a disordered alloy, made by putting other elements into a structure from the Materials Project or the Crystallography Open Database and relaxing it with the learned potential PET-OMat"}, "values": {"mean_charges_e": {"Al": 2.49, "B": 2.13, "N": -2.4}, "charges_of_unlike_sites_e": {"N1": -2.5, "N2": -2.24, "N3": -2.44, "N4": -2.42}, "mean_basin_volumes_Å3": {"Al": 3.6, "B": 2.3, "N": 15.3}}, "ground_state": {"method": "r²SCAN", "program": "our DFT code", "energy_above_hull_meV_per_atom": 259, "magnetic_order": "none"}, "run_times": {"this_property": ["Our DFT code, r²SCAN single point with Bader charges (8 atoms, 512 k-points): 13 s on 4 vCPUs (AMD EPYC)."]}}